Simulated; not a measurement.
{"material": "amorphous SiO₂/largely crystalline HfO₂ with an oxide layer of 50% Li and 50% Sn, at 3.6×10¹⁴ cations/cm²", "family": "thinner and thicker dipole layers between amorphous silica and largely crystalline hafnia", "design": {"dopant": "Sn", "codopant": "Li", "share": 50, "cations": 4}, "added_cations_1e14_per_cm2": {"Li": 1.81, "Sn": 1.81}, "method": "Learned potentials made this structure. NEP89 quenched the two films, and PET-MAD relaxed them, and then, with every mass set to 25 u, melted the middle of the stack at 5000 K, held it at 3200 K for 4.5 ps, cooled it to 1400 K in 9 ps and then to 100 K, and relaxed it. r²SCAN at 500 eV (PAW, Γ point, dipole correction) then relaxed it for up to 12 steps, towards 0.12 eV/Å. Atoms tagged 0 stayed where the potentials put them, and those tagged 2 moved as one body. The undoped stacks' and crystalline oxides' values were calculated beforehand in the DFT code, with the same PAW files. A threshold shift is the vacuum step of a blank, which is the same stack with a layer of HfO₂, less this stack's. The blank's layer has as many cations as this one. What HSE06 adds to the blank is taken from a blank with eight. No cell was tested for whether bonds still join the silica to the hafnia.", "check_against_measurements": "At this dose the method failed its check. With La, Al and Y, mean shifts from the blank were 0.165 V off, where predicting no shift gives 0.166, though the three came out in the measured order. From the stack with no layer, which wasn't the check's zero, they were 0.05 V off. The measured values were interpolated or scaled from other doses, and the other elements and quantities are unchecked at this one. No measured shift was compared for Li. No measured shift was compared for Sn.", "limits": "There is no silicon channel, gate metal or fixed charge, and the layer was put at the interface by hand. The potentials have no explicit long-range electrostatics. PET-MAD's energies favour large dipoles more than r²SCAN's do, so it probably exaggerates differences between layers. The slab's free faces can set its gap. The melt's height is fixed by an assumed volume for each oxide, which the added thickness mostly repeats.", "note": "This is one small glass. Its step scatters from glass to glass by 0.6 to 1.2 V, depending on the layer, so only the mean of many is a prediction. A state's shares are as the DFT code divides it among the atoms, and another division would give other shares.", "zero_of_the_shifts": "The blank only adds HfO₂ to HfO₂, which should shift nothing, yet its vacuum step lies 0.21 ± 0.05 V from that of the stack with no layer, for an unknown cause. So the zero of these shifts is unsure by about that much, and those from the blank were mostly more negative than the measured ones.", "threshold_shift_of_all_cells_V": {"mean": -0.306, "standard_error": 0.077, "cells": 124, "mean_from_the_stack_with_no_layer": -0.094}, "r2SCAN": {"vacuum_step_hafnia_less_silica_eV": -0.601, "slab_gap_eV": 3.799, "highest_filled_state_shares": {"O": 0.95, "Si": 0.0, "Hf": 0.05, "Sn": 0.0, "Li": 0.0}, "lowest_empty_state_shares": {"O": 0.56, "Si": 0.03, "Hf": 0.15, "Sn": 0.26, "Li": 0.01}, "threshold_shift_V": -1.281, "largest_force_left_eV_per_angstrom": 0.069, "dopants": {"Li": {"effective_coordination_number": 3.88, "oxygen_bond_angstrom": 2.007, "share_of_its_oxygens_on_Si": 0.86, "share_of_its_oxygens_on_Hf": 0.43}, "Sn": {"effective_coordination_number": 5.35, "oxygen_bond_angstrom": 2.057, "share_of_its_oxygens_on_Si": 0.4, "share_of_its_oxygens_on_Hf": 0.6}}, "Si_O_Si_bridges": 43, "oxygens_on_one_Si": 10, "O_O_bonds": 0}, "structure_from_the_learned_potentials": {"cell_angstrom": [10.5, 10.5, 28.0], "elements": "O O Si O O O O Si O O O Si O O O Si O Si Si O O O O O O O Si O Si Si O O O Si O O Si O Si O Si O O O O Si O O Si O Si O O O O Si O O Si O O Si Si O O Si Si O Si Si O O O Hf O Hf O Hf Hf Hf Hf Hf O O O O O Hf O O O O O O O Hf O Hf O Hf O Hf O O Hf O Hf O Hf O O O Hf O O O O Hf O O O O O Hf O Hf Hf O O O Hf O Hf O O O O Hf O Hf O O O O O O O Sn Sn O Li O Li", "tags": "011101100111100111110100110110010101000001100110000011000111101100001101111222121222221211121211222122211122121111222122121211211211111122222121111111111", "positions_angstrom": [[8.967, 6.445, 8.534], [7.723, 9.032, 12.494], [0.716, 5.871, 14.712], [4.976, 6.76, 10.102], [9.405, 0.626, 8.42], [8.472, 6.478, 12.828], [9.369, 4.933, 10.781], [9.169, 3.607, 6.665], [5.308, 5.463, 5.707], [6.21, 4.304, 13.566], [8.659, 0.807, 13.44], [7.458, 7.509, 12.119], [3.58, 7.85, 12.04], [7.286, 8.563, 8.298], [1.901, 3.538, 7.947], [1.41, 1.866, 10.992], [8.737, 0.425, 10.931], [2.012, 4.345, 9.309], [9.808, 10.454, 9.796], [2.906, 9.544, 10.163], [4.008, 9.13, 7.787], [3.595, 4.692, 9.482], [6.119, 5.39, 8.139], [0.86, 5.498, 9.208], [4.773, 10.383, 11.744], [10.386, 9.62, 12.524], [3.455, 10.267, 8.783], [8.702, 3.902, 13.182], [3.387, 9.449, 11.757], [6.698, 5.622, 6.587], [3.082, 10.198, 5.625], [0.716, 0.674, 10.161], [2.336, 0.606, 7.959], [8.879, 10.124, 12.367], [7.866, 4.524, 6.24], [0.673, 1.968, 12.434], [9.377, 0.523, 6.794], [7.292, 7.122, 6.232], [1.704, 3.716, 6.345], [3.676, 7.601, 5.492], [1.979, 0.696, 6.364], [2.522, 10.055, 12.979], [5.976, 7.092, 12.53], [3.804, 6.419, 7.671], [4.608, 0.813, 9.305], [4.91, 3.778, 12.714], [5.277, 2.601, 11.584], [8.884, 2.026, 6.341], [8.414, 7.812, 9.209], [9.402, 3.874, 8.251], [4.685, 5.792, 8.862], [0.396, 0.261, 6.216], [1.362, 3.384, 10.438], [2.24, 5.357, 14.652], [2.661, 4.949, 5.782], [9.754, 5.168, 9.155], [0.123, 4.007, 5.983], [0.273, 5.409, 13.16], [7.545, 3.84, 14.376], [4.29, 5.156, 12.072], [7.672, 7.34, 10.538], [7.172, 8.71, 6.664], [9.363, 5.214, 12.398], [2.977, 1.652, 11.168], [8.358, 9.813, 6.295], [4.127, 9.036, 6.17], [3.829, 6.07, 6.088], [2.122, 2.226, 5.788], [4.66, 6.698, 11.698], [4.528, 1.274, 10.921], [5.762, 9.239, 5.998], [9.656, 8.834, 9.576], [7.316, 2.354, 14.936], [7.027, 2.728, 17.066], [2.218, 9.555, 16.806], [3.816, 9.284, 20.974], [0.314, 5.403, 22.454], [2.063, 1.448, 22.077], [7.407, 8.406, 17.126], [7.311, 4.04, 20.984], [5.377, 5.366, 18.286], [2.064, 6.7, 22.082], [9.054, 5.45, 20.502], [7.316, 7.848, 22.508], [9.052, 0.199, 20.491], [0.314, 7.846, 22.504], [2.304, 3.936, 16.923], [0.313, 4.037, 20.979], [7.175, 9.346, 18.897], [0.48, 7.408, 15.081], [7.363, 4.239, 18.589], [5.566, 8.17, 20.693], [5.329, 3.804, 16.807], [2.062, 5.449, 20.498], [8.955, 9.947, 17.158], [3.606, 8.022, 17.356], [7.311, 2.595, 22.506], [7.313, 9.286, 20.974], [9.06, 2.924, 20.69], [8.829, 5.412, 17.506], [9.063, 8.17, 20.69], [0.312, 9.285, 20.975], [7.308, 0.153, 22.448], [6.958, 6.511, 17.621], [0.309, 8.647, 16.704], [9.3, 7.326, 17.321], [9.059, 1.449, 22.076], [5.562, 2.923, 20.692], [2.275, 0.363, 18.384], [5.565, 5.452, 20.5], [3.953, 1.328, 18.06], [4.254, 6.137, 16.489], [8.23, 0.373, 15.376], [5.391, 8.913, 17.031], [3.815, 0.15, 22.447], [2.065, 2.92, 20.687], [0.314, 2.593, 22.499], [9.317, 0.797, 18.538], [5.561, 0.2, 20.488], [3.814, 7.844, 22.504], [7.346, 1.529, 18.727], [2.064, 8.17, 20.69], [7.564, 9.069, 15.25], [5.565, 6.699, 22.087], [3.766, 9.43, 18.908], [3.721, 4.404, 15.614], [5.561, 1.446, 22.077], [6.515, 0.778, 16.578], [7.836, 4.598, 15.815], [0.305, 0.152, 22.447], [5.582, 0.158, 18.322], [10.389, 4.912, 15.841], [2.14, 5.412, 18.436], [0.354, 9.676, 18.794], [0.148, 4.565, 18.46], [10.394, 10.196, 15.314], [7.31, 5.403, 22.464], [9.062, 6.7, 22.086], [3.81, 2.592, 22.506], [3.814, 4.036, 20.981], [2.06, 0.197, 20.494], [3.776, 4.248, 18.948], [3.813, 5.402, 22.456], [3.902, 6.753, 18.847], [3.86, 3.308, 13.851], [9.106, 2.23, 16.865], [0.714, 1.702, 18.144], [0.518, 3.033, 16.597], [0.921, 0.384, 13.775], [1.222, 2.121, 14.956], [1.806, 3.379, 13.538], [1.658, 7.121, 17.517], [9.187, 2.237, 12.343]]}, "structure_after_r2SCAN": {"cell_angstrom": [10.5, 10.5, 28.0], "elements": "O O Si O O O O Si O O O Si O O O Si O Si Si O O O O O O O Si O Si Si O O O Si O O Si O Si O Si O O O O Si O O Si O Si O O O O Si O O Si O O Si Si O O Si Si O Si Si O O O Hf O Hf O Hf Hf Hf Hf Hf O O O O O Hf O O O O O O O Hf O Hf O Hf O Hf O O Hf O Hf O Hf O O O Hf O O O O Hf O O O O O Hf O Hf Hf O O O Hf O Hf O O O O Hf O Hf O O O O O O O Sn Sn O Li O Li", "tags": "011101100111100111110100110110010101000001100110000011000111101100001101111222121222221211121211222122211122121111222122121211211211111122222121111111111", "positions_angstrom": [[8.967, 6.445, 8.534], [7.784, 8.94, 12.48], [0.673, 5.437, 14.663], [5.008, 6.727, 10.113], [9.405, 0.626, 8.42], [8.482, 6.327, 12.804], [9.327, 4.843, 10.735], [9.169, 3.607, 6.665], [5.308, 5.463, 5.707], [6.104, 4.081, 13.649], [8.915, 0.585, 13.455], [7.494, 7.408, 12.131], [3.603, 7.772, 12.026], [7.286, 8.563, 8.298], [1.901, 3.538, 7.947], [1.432, 1.817, 10.977], [8.775, 0.368, 10.924], [2.004, 4.334, 9.319], [9.846, 10.428, 9.768], [2.926, 9.5, 10.144], [4.008, 9.13, 7.787], [3.584, 4.701, 9.48], [6.119, 5.39, 8.139], [0.86, 5.498, 9.208], [4.79, 10.314, 11.72], [10.477, 9.412, 12.33], [3.455, 10.267, 8.783], [8.541, 3.684, 13.05], [3.409, 9.372, 11.736], [6.698, 5.622, 6.587], [3.082, 10.198, 5.625], [0.753, 0.642, 10.104], [2.336, 0.606, 7.959], [8.986, 9.967, 12.288], [7.866, 4.524, 6.24], [0.678, 1.828, 12.403], [9.377, 0.523, 6.794], [7.292, 7.122, 6.232], [1.704, 3.716, 6.345], [3.676, 7.601, 5.492], [1.979, 0.696, 6.364], [2.552, 9.959, 12.958], [6.004, 7.014, 12.54], [3.804, 6.419, 7.671], [4.608, 0.813, 9.305], [4.882, 3.641, 12.647], [5.336, 2.534, 11.493], [8.884, 2.026, 6.341], [8.414, 7.812, 9.209], [9.402, 3.874, 8.251], [4.685, 5.792, 8.862], [0.396, 0.261, 6.216], [1.376, 3.343, 10.434], [2.185, 4.903, 14.583], [2.661, 4.949, 5.782], [9.754, 5.168, 9.155], [0.123, 4.007, 5.983], [0.202, 5.031, 13.114], [7.472, 3.491, 14.315], [4.336, 5.074, 12.066], [7.692, 7.313, 10.539], [7.172, 8.71, 6.664], [9.285, 5.008, 12.359], [2.996, 1.599, 11.158], [8.358, 9.813, 6.295], [4.127, 9.036, 6.17], [3.829, 6.07, 6.088], [2.122, 2.226, 5.788], [4.688, 6.624, 11.706], [4.54, 1.212, 10.914], [5.762, 9.239, 5.998], [9.674, 8.815, 9.534], [7.262, 1.965, 14.773], [7.004, 2.247, 16.93], [2.218, 9.066, 16.654], [3.792, 8.713, 20.819], [0.291, 4.832, 22.299], [2.039, 0.876, 21.922], [7.388, 7.886, 16.977], [7.288, 3.469, 20.829], [5.368, 4.848, 18.17], [2.041, 6.129, 21.927], [9.03, 4.879, 20.347], [7.292, 7.277, 22.354], [9.028, -0.372, 20.336], [0.29, 7.275, 22.349], [2.289, 3.474, 16.819], [0.29, 3.466, 20.824], [7.151, 8.808, 18.741], [0.446, 6.983, 14.971], [7.32, 3.708, 18.484], [5.543, 7.599, 20.538], [5.302, 3.311, 16.678], [2.039, 4.878, 20.343], [8.902, 9.457, 17.02], [3.588, 7.524, 17.202], [7.288, 2.024, 22.351], [7.29, 8.715, 20.819], [9.037, 2.353, 20.535], [8.81, 4.946, 17.465], [9.039, 7.599, 20.535], [0.289, 8.714, 20.82], [7.285, -0.418, 22.293], [6.948, 6.01, 17.546], [0.293, 8.19, 16.583], [9.28, 6.843, 17.201], [9.036, 0.878, 21.921], [5.538, 2.352, 20.537], [2.264, -0.151, 18.244], [5.542, 4.881, 20.345], [3.94, 0.806, 17.931], [4.235, 5.645, 16.364], [8.205, -0.108, 15.26], [5.378, 8.419, 16.866], [3.792, -0.421, 22.292], [2.042, 2.349, 20.532], [0.29, 2.022, 22.344], [9.283, 0.284, 18.412], [5.537, -0.371, 20.333], [3.791, 7.274, 22.349], [7.308, 0.997, 18.576], [2.04, 7.599, 20.535], [7.572, 8.582, 15.099], [5.542, 6.128, 21.932], [3.744, 8.899, 18.757], [3.702, 3.93, 15.501], [5.538, 0.875, 21.922], [6.494, 0.307, 16.407], [7.823, 4.15, 15.774], [0.282, -0.419, 22.292], [5.568, -0.361, 18.164], [10.35, 4.486, 15.781], [2.162, 4.939, 18.308], [0.328, 9.15, 18.634], [0.131, 4.012, 18.345], [10.406, 9.77, 15.217], [7.287, 4.832, 22.309], [9.039, 6.129, 21.931], [3.787, 2.021, 22.351], [3.79, 3.466, 20.826], [2.037, -0.374, 20.339], [3.769, 3.73, 18.8], [3.79, 4.831, 22.301], [3.877, 6.246, 18.708], [3.786, 3.023, 13.65], [9.078, 1.734, 16.747], [0.686, 1.183, 18.036], [0.472, 2.616, 16.581], [0.878, 0.153, 13.726], [1.227, 1.782, 14.929], [1.741, 3.125, 13.506], [1.642, 6.641, 17.387], [9.218, 2.048, 12.296]]}, "run_times": ["melt and quench of 2 cells with the learned potential PET-MAD, 64 runs (153 atoms): 2,410 to 6,810 s each on 4 vCPUs (AMD EPYC, Intel Xeon).", "r²SCAN relaxation, 128 runs (153 atoms): 100 to 807 s each on 16 vCPUs (AMD EPYC, Intel Xeon).", "HSE06 single point, 4 runs (153 atoms): 536 to 932 s each on 16 vCPUs (AMD EPYC, Intel Xeon)."]}